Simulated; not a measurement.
{"formula": "CsPb2NpCl8", "space_group": "P-1", "property": "magnetic ground state among collinear orders", "method": {"name": "r²SCAN+U (U = 1 eV on Np)", "program": "dft", "known_error": "Our tests don't give its error for the magnetic order of a compound of Np or Pu, and it can choose the wrong order, or give one to a crystal that really has none."}, "notes": ["The moments are spins alone, and a site's is that within a sphere whose radius is about 0.4 of its atom's shortest bond.", "The values with spin–orbit coupling rest on a further run, with no atom moved and the spins started along c. All the others leave it out. A small change in an actinide's spin doesn't show that the coupling matters little.", "The moments on neptunium are the spins alone, without the orbital moment, which opposes the spin and is usually as large or larger. The real moments on neptunium, and their order, may be quite different, or they may vanish.", "With spin–orbit coupling a gap in r²SCAN+U is usually too narrow, so it needn't be nearer the real one than the gap without."], "caution": "Some of these results are doubtful; see the notes after them.", "values": {"magnetic_order": "ferromagnetic", "kind_of_order_is_decided_in_this_method": false, "net_moment_μB_per_formula_unit": 4.0, "magnetisation_T": 0.11, "site_moments_μB": {"Np": 3.7}, "with_spin_orbit": {"sizes_of_spin_moments_μB": {"Np": 3.57}, "net_spin_moment_μB_per_formula_unit": 3.88}, "without_it_on_the_same_k_points": {"sizes_of_spin_moments_μB": {"Np": 3.7}, "net_spin_moment_μB_per_formula_unit": 4.0}, "list_of_orders": [{"order": "spins opposed in none of the Np–Np pairs at 6.66 Å, all at 6.69 Å and all at 9.36 Å", "energy_meV_per_magnetic_atom": -4.4}, {"order": "spins opposed in none of the Np–Np pairs at 6.66 Å, all at 6.69 Å and none at 9.36 Å", "energy_meV_per_magnetic_atom": -4.2}, {"order": "spins opposed in all of the Np–Np pairs at 6.66 Å, none at 6.69 Å and all at 9.36 Å", "energy_meV_per_magnetic_atom": -4.1}, {"order": "spins opposed in all of the Np–Np pairs at 6.66 Å, all at 6.69 Å and none at 9.36 Å", "energy_meV_per_magnetic_atom": -4.1}, {"order": "parallel spins", "energy_meV_per_magnetic_atom": 0}]}, "structure": {"cell": {"a": 6.689, "b": 6.658, "c": 9.362, "alpha": 84.56, "beta": 84.5, "gamma": 89.27}, "sites": [["Cs", "1a", 0, 0, 0], ["Pb", "2i", 0.5059, 0.5121, 0.2453], ["Np", "1b", 0, 0, 0.5], ["Cl", "2i", 0.2496, 0.8456, 0.7], ["Cl", "2i", 0.265, 0.8701, 0.2853], ["Cl", "2i", 0.245, 0.3418, 0.4834], ["Cl", "2i", 0.2543, 0.4234, 0.0523]], "relaxed_in": "r²SCAN+U (U = 1 eV on Np)", "starting_structure": "a calculated one from the Alexandria database"}, "ground_state": {"method": "r²SCAN+U", "program": "dft", "energy_above_hull_meV_per_atom": 81}, "notes_on_the_results": {"notes": ["By their coarse meshes of k-points, the list's energies can be several meV off.", "The magnetic order is undecided, since the lowest states are too close to rank with confidence. One of them has opposed spins and no net moment, and the values are for another.", "This is the lowest state found from eight collinear starts. The list's distances and energies, per Np, are from rougher runs with fewer k-points, on the structure relaxed from parallel spins. With the full k-points, and relaxed only where that promised a gain, the best other state lies 0.1 meV per Np higher. The gap depends on the order: in r²SCAN+U and on the same k-points, another state, with opposed spins and no net moment, has a gap that is 0.06 eV wider. The list leaves out further states, from −3.8 up.", "The electrons with a U may settle in several states, and this is the lowest that a search found in this cell."]}}